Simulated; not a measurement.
{"formula": "BaTi4O9", "space_group": "Pmmn", "property": "relaxed structure and ground state", "method": {"name": "revPBE+D3", "program": "dft", "in_general": "The crystal is relaxed with density functional theory in a plane-wave PAW code, using revPBE+D3, with spin. That is revPBE, a GGA functional, with the D3(BJ) correction for dispersion forces. DFT starts from a learned potential's guess (PET-MAD or PET-OMat) where that lies near the starting structure, and from the starting structure too where the guess goes far. A few collinear magnetic orders are tried wherever a moment survives, and the relaxation keeps the starting symmetry unless such an order lowers it. All this is at 0 K, for perfectly ordered crystals, without zero-point energy, spin–orbit coupling or a Hubbard U."}, "values": {"volume_Å3_per_atom": 12.5, "density_g_per_cm3": 4.49, "formation_energy_eV_per_atom": -2.996, "band_gap_eV": 2.84, "least_direct_gap_eV": 3.1, "magnetic_order": "none"}, "structure": {"origin_choice": 2, "cell": {"a": 3.796, "b": 14.569, "c": 6.326}, "sites": [["Ba", "2a", 0.25, 0.25, 0.2119], ["Ti", "4e", 0.25, 0.5375, 0.6972], ["Ti", "4e", 0.25, 0.6287, 0.2513], ["O", "2b", 0.25, 0.75, 0.1578], ["O", "4e", 0.25, 0.0108, 0.348], ["O", "4e", 0.25, 0.101, 0.7565], ["O", "4e", 0.25, 0.5932, 0.9422], ["O", "4e", 0.25, 0.6523, 0.5473]], "relaxed_in": "revPBE+D3", "starting_structure": "a calculated one from the Materials Project", "before_relaxation": {"space_group": "Pmmn", "origin_choice": 2, "cell": {"a": 3.797, "b": 14.599, "c": 6.331}, "sites": [["Ba", "2a", 0.25, 0.25, 0.2123], ["Ti", "4e", 0.25, 0.5378, 0.6934], ["Ti", "4e", 0.25, 0.628, 0.2461], ["O", "2b", 0.25, 0.75, 0.1608], ["O", "4e", 0.25, 0.0104, 0.3493], ["O", "4e", 0.25, 0.0991, 0.7593], ["O", "4e", 0.25, 0.5957, 0.9381], ["O", "4e", 0.25, 0.6509, 0.5425]]}}, "notes_on_the_results": {"notes": ["Relaxed BaTi₄O₉: space group Pmmn, 28 atoms in the primitive cell, 12.50 Å³ per atom, 4.49 g/cm³", "Neighbours: Ba has 10 O (4 at 2.82, 2 at 3.01 and 4 at 3.13 Å) [4 more O at 3.59 to 3.61 Å]. Ti1 has 6 O (5 at 1.75 to 2.05 and 1 at 2.32 Å) [TiO₆ octahedron, uneven bonds, angles 78 to 107°]. Ti2 has 6 O at 1.86 to 2.12 Å [TiO₆ octahedron, uneven bonds, angles 79 to 101°]. O1 has 2 Ti at 1.86 Å (143° apart) and 2 Ba at 3.01 Å. O2 has 4 Ti (2 at 1.96, 1 at 2.12 and 1 at 2.32 Å). O3 has 3 Ti (2 at 1.94 and 1 at 2.05 Å). O4 has 2 Ti at 1.75 and 2.02 Å (167° apart) and 2 Ba at 3.13 Å. O5 has 2 Ti at 1.90 and 1.92 Å (109° apart) and 2 Ba at 2.82 Å. The shortest Ti–Ti distance is 3.09 Å, Ba–Ti 3.68 Å and Ba–Ba 3.80 Å.", "Formation energy: −2.996 eV per atom, from bcc Ba (space group Im-3m), ω-Ti (space group P6/mmm; revPBE+D3 puts this form 19 meV per atom lower than hcp Ti) and O₂ molecules.", "Magnetism: no moments survive from a start with parallel spins.", "Band gap (revPBE+D3): 2.84 eV, indirect, from the zone-boundary point k = (0.5, 0.5, 0.5) to Γ. The least direct gap is 3.10 eV, at Γ. Here k is in the reciprocal axes of the conventional cell."]}, "run_times": {"this_calculation": ["revPBE+D3 single point, 2 runs (28 atoms): 15 s (24 k-points, spin-polarised) and 21 s (112 k-points) on 4 vCPUs (AMD EPYC).", "revPBE+D3 relaxation (28 atoms, 24 k-points, 7 steps): 19 s on 4 vCPUs (AMD EPYC).", "revPBE+D3 single point with band energies (28 atoms, 24 k-points, bands at 57 k-points): 9 s on 16 vCPUs (AMD EPYC).", "revPBE+D3 single point with band energies (28 atoms, 24 k-points, bands at 22 k-points): 12 s on 4 vCPUs (AMD EPYC).", "s-dftd3, D3 dispersion energies at several volumes (28 atoms): 1 s on 4 vCPUs (AMD EPYC).", "Together these used 6.9 vCPU-minutes."]}}